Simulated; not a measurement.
{"formula": "Sc5RuRh4", "space_group": "P4/mmm", "property": "Bader charges", "method": {"name": "r²SCAN, with Bader's analysis of the density", "program": "our DFT code", "known_error": "In our tests on over 100 crystals, our DFT code's and VASP's mean charges of an element differed by 0.01 e in the median, and by about 0.3 e at most, in perchlorates, where our DFT code's match a calculation with all the electrons."}, "notes": ["A Bader charge is not an oxidation state: in a salt it's usually smaller, and in an alloy it also counts how the atoms share the space.", "Our own script averages the atoms' charges, and gives any maximum of the density on a bond between two like atoms of a non-metal or metalloid to those atoms.", "Electrons between the atoms, as in an electride, count as an atom's unless the density has a maximum there."], "structure": {"cell": {"a": 3.205, "c": 16.029}, "sites": [["Sc", "1a", 0, 0, 0], ["Sc", "2g", 0, 0, 0.2017], ["Sc", "2g", 0, 0, 0.4032], ["Ru", "1d", 0.5, 0.5, 0.5], ["Rh", "2h", 0.5, 0.5, 0.0998], ["Rh", "2h", 0.5, 0.5, 0.2988]], "relaxed_in": "r²SCAN", "starting_structure": "a calculated one from the Open Quantum Materials Database"}, "values": {"mean_charges_e": {"Sc": 1.55, "Ru": -1.59, "Rh": -1.54}, "mean_basin_volumes_Å3": {"Sc": 10.1, "Ru": 22.8, "Rh": 22.9}}, "ground_state": {"method": "r²SCAN", "program": "our DFT code", "energy_above_hull_meV_per_atom": 6, "magnetic_order": "none"}, "run_times": {"this_property": ["Our DFT code, r²SCAN single point with Bader charges (10 atoms, 512 k-points): 17 s on 4 vCPUs (AMD EPYC)."]}}